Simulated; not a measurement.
{"formula": "C8H14INO2Si", "space_group": "P2_1", "property": "spin–orbit splittings at the band edges", "method": {"name": "r²SCAN with spin–orbit coupling", "program": "dft", "known_error": "In our tests on 11 semiconductors with no atom heavier than tellurium, r²SCAN's split-off energies were typically 5% under the measured ones (in Carrier and Wei, arXiv:cond-mat/0403409), while its gaps are usually too narrow, and its spin splittings have had only one test against measurement (Sakano et al., arXiv:1205.3005)."}, "notes": ["The bands, and so the gap, were made self-consistent with spin–orbit coupling, with no atom moved.", "Coordinates of k are in the reciprocal axes of the conventional cell.", "The remaining notes are on the crystal's structure and ground state.", "In a crystal of molecules, the gap in r²SCAN+rVV10 was typically 35 to 45% narrower than by G₀W₀ in our tests.", "With spin–orbit coupling a gap in r²SCAN+rVV10 is usually too narrow, so it needn't be nearer the real one than the gap without."], "values": {"r²SCAN_gap_without_the_coupling_eV": 2.54, "r²SCAN_gap_with_the_coupling_eV": 2.32, "valence_top_at": "zone-boundary point k = (0.5, 0, −0.5)", "conduction_bottom_at": "zone-boundary point k = (0, 0, 0.5)", "valence_spin_splitting_meV": 0, "valence_spin_splitting_coefficient_α_eV_Å": "under 0.05", "conduction_spin_splitting_meV": 0, "conduction_spin_splitting_coefficient_α_eV_Å": "under 0.05"}, "structure": {"cell": {"a": 8.27, "b": 7.177, "c": 9.477, "beta": 101.81}, "sites": [["N", "2a", 0.1457, 0.0036, 0.2636], ["H", "2a", 0.0775, 0.1388, 0.0654], ["H", "2a", 0.0819, 0.8927, 0.0563], ["H", "2a", 0.064, 0.0242, 0.5889], ["H", "2a", 0.1569, 0.8189, 0.5429], ["H", "2a", 0.1922, 0.8393, 0.8324], ["H", "2a", 0.21, 0.1672, 0.8601], ["H", "2a", 0.302, 0.2111, 0.537], ["H", "2a", 0.3374, 0.7629, 0.9852], ["H", "2a", 0.3463, 0.2688, 0.0083], ["H", "2a", 0.379, 0.7271, 0.8117], ["H", "2a", 0.3905, 0.2867, 0.8339], ["H", "2a", 0.3837, 0.0306, 0.6575], ["H", "2a", 0.4325, 0.8344, 0.4569], ["H", "2a", 0.4666, 0.5476, 0.551], ["Si", "2a", 0.1734, 0.5037, 0.8579], ["C", "2a", 0.0468, 0.0108, 0.1158], ["C", "2a", 0.0623, 0.9877, 0.369], ["C", "2a", 0.1461, 0.9697, 0.5217], ["C", "2a", 0.2812, 0.7296, 0.8737], ["C", "2a", 0.2914, 0.2859, 0.8944], ["C", "2a", 0.3163, 0.0599, 0.5484], ["C", "2a", 0.3213, 1.0017, 0.2866], ["C", "2a", 0.4117, 0.9844, 0.4397], ["O", "2a", 0.0957, 0.4859, 0.6665], ["O", "2a", 0.3852, 0.0079, 0.1833], ["I", "2a", 0.2003, 0.5106, 0.244]], "relaxed_in": "r²SCAN+rVV10", "starting_structure": "a measured one from the Crystallography Open Database"}, "ground_state": {"method": "r²SCAN+rVV10", "program": "dft", "energy_above_hull_meV_per_atom": 242, "magnetic_order": "none"}, "notes_on_the_results": {"notes": ["Without the coupling, the valence edge at the zone-boundary point k = (0.5, 0, −0.5) has three levels within 124 meV. With it, the second pair of levels there lies 49 meV lower than the first, and the third 153 meV lower. The closest fit to one threefold level has a split-off energy of 77 meV. That doesn't count as a value, since without the coupling another level lies only 95 meV beyond them, and may be among those pairs.", "Without the coupling, the conduction edge isn't a threefold level that lies clear of the other bands, so it gets no split-off energy.", "Spins at the valence edge: the band's two branches lie within 1 meV of each other. Near the zone-boundary point k = (0.5, 0, −0.5) they have no splitting that is linear in k, or one with a coefficient under 0.05 eV Å. The fit gives about 0.022, which is too small to be resolved here.", "Spins at the conduction edge: the band's two branches lie within 1 meV of each other. Near the zone-boundary point k = (0, 0, 0.5) they have no splitting that is linear in k, or one with a coefficient under 0.05 eV Å."]}, "run_times": {"this_property": ["r²SCAN single point, 2 runs (54 atoms): 7 s (18 k-points) and 15 s (80 k-points) on 16 vCPUs (AMD EPYC).", "r²SCAN single point with band energies, 3 runs (54 atoms, 18 k-points): from 14 s (bands at 35 k-points) to 22 s (bands at 56 k-points) on 16 vCPUs, summing to 51 s.", "r²SCAN+SOC single point with band energies (54 atoms, 18 k-points, with a search for the band edges over many further k-points): 95 s on 16 vCPUs (AMD EPYC).", "Together these used 45 vCPU-minutes."]}}